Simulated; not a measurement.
{"formula": "C7H14N2O4", "space_group": "P-1", "property": "point defect", "of": {"defect": "S on O's site", "site": ["O", "2i", 0.3681, 0.5323, 0.3082]}, "method": {"name": "r²SCAN+rVV10 supercell at one k-point, searched from several starting structures in PBEsol, corrected for its size, and set against HSE06's band edges", "program": "VASP 6.6.1, with our DFT code for the band edges and the permittivity, and pydefect 0.10.1 for the correction"}, "notes": ["Charges from +2 to −2 were calculated, in a supercell of 108 atoms whose images lie 9.1 Å apart. There, at one mean-value k-point, away from Γ, VASP relaxed 19 defect structures with PBEsol, and then, with r²SCAN+rVV10, the best at each charge that the defect held. A relaxation stops, often at its first step in the second functional, once it is predicted to gain under 4 meV more in the first or 8 meV in the second, and that gain is counted. One that runs out of steps may have up to 50 meV left. The size correction (after Kumagai and Oba) uses a static permittivity of 3.4 to 4.1 by axis. Of three sites it is on the one that is lowest at a charge of 0, by 0.04 and 0.06 eV in PBEsol. Its other charges were started only there, and on another site its levels may differ. Of the four sites that O has, only three were calculated.", "An electron that might trap itself beside it wasn't sought. Only the nearest neighbours are listed, so longer bonds may be left out.", "The remaining notes are on the crystal's structure and ground state.", "In a crystal of molecules, the gap in r²SCAN+rVV10 was typically 35 to 45% narrower than by G₀W₀ in our tests."], "caution": "Some of these results are doubtful; see the notes after them.", "values": {"stable_charges": null, "transition_levels": null, "formation_energy_with_fermi_level_at_valence_band_top_eV": null, "formation_energy_with_fermi_level_in_mid_gap_eV": null}, "structure": {"cell": {"a": 7.296, "b": 8.163, "c": 8.73, "alpha": 114.78, "beta": 105.09, "gamma": 94.34}, "sites": [["C", "2i", 0.0194, 0.2191, 0.3693], ["C", "2i", 0.0244, 0.7358, 0.3763], ["C", "2i", 0.168, 0.3558, 0.5041], ["C", "2i", 0.2569, 0.5164, 0.8401], ["C", "2i", 0.2785, 0.9764, 0.6462], ["C", "2i", 0.3651, 0.9516, 0.1885], ["C", "2i", 0.445, 0.9065, 0.7283], ["H", "2i", 0.0123, 0.8444, 0.7731], ["H", "2i", -0.0129, 0.1834, 0.9736], ["H", "2i", 0.0869, 0.7498, 0.2817], ["H", "2i", 0.1889, 0.1438, 0.0283], ["H", "2i", 0.2081, 0.6462, 0.8744], ["H", "2i", 0.2419, 0.4636, 0.9327], ["H", "2i", 0.2506, 0.0957, 0.7493], ["H", "2i", 0.2914, 0.4354, 0.5019], ["H", "2i", 0.2686, 0.4353, 0.2022], ["H", "2i", 0.3122, 0.014, 0.5493], ["H", "2i", 0.3724, 0.6403, 0.2871], ["H", "2i", 0.4067, 0.5362, 0.8415], ["H", "2i", 0.4152, 0.8735, 0.8296], ["H", "2i", 0.4642, 0.78, 0.6253], ["O", "2i", 0.1249, 0.2353, 0.0017], ["O", "2i", 0.2347, 0.958, 0.0638], ["O", "2i", 0.3452, 0.8377, 0.2471], ["O", "2i", 0.3681, 0.5323, 0.3082], ["N", "2i", 0.0981, 0.8359, 0.5528], ["N", "2i", 0.1375, 0.3806, 0.6609]], "relaxed_in": "r²SCAN+rVV10", "starting_structure": "a measured one from the Crystallography Open Database"}, "ground_state": {"method": "r²SCAN+rVV10", "program": "our DFT code", "energy_above_hull_meV_per_atom": 138, "magnetic_order": "none"}, "notes_on_the_results": {"notes": ["The band edges are HSE06's, by our DFT code, 6.0 eV apart. Aligned by the mean electrostatic potential, HSE06's valence-band top lies 0.71 eV below r²SCAN+rVV10's, and its conduction-band bottom 0.47 eV above r²SCAN+rVV10's, whose gap is 4.81 eV with the supercell's settings. Unless it is said below, a deep level stays put while those edges move, so its depth changes by that edge's shift.", "The defect's levels aren't settled, since at a charge of +1 a run didn't finish or didn't settle, and at a charge of +2 and −2 the whole cell rearranged. Started from the same rearrangement, the perfect supercell gains nothing that matters in PBEsol, so the rearrangement is the defect's own, and reaches too far for this cell.", "The study goes on without counting those runs of the defect, so none of the numbers below is settled. That leaves no calculated state at a charge of +2, though one there may be stable. It may lie far lower, so any formation energy below may be far too high, and any charge beyond those that were calculated is a guess. As the Fermi level rises through the gap, the defect's charge goes from +1 to 0, then −1. (+1/0) lies 1.91 eV above the valence-band top and 4.08 eV below the conduction-band bottom: its hole traps itself on a single S (one with 2 H neighbours). That comes from the closed shell's own orbital, counted from the band edge, which avoids the self-interaction that spreads such a carrier. This level moves with that edge, so HSE06's shift is no part of its depth. (0/−1) lies 5.91 eV above the valence-band top and 0.08 eV below the conduction-band bottom.", "At a charge of 0, it has 2 H at 1.36 Å, where O had 2 H at 0.98 Å. At a charge of −1, with one unpaired electron and 47% of the atoms' spin on one C, it has 1 H at 1.34 Å, where O had 2 H at 0.98 Å (of which 1 H is now 1.94 Å away), and lies 0.4 Å off the site, and one H atom has moved 1.4 Å away from the defect's site. At a charge of +1 the defect has the trapped hole. 86% of its orbital is on one S. The S's 2 bonds to H, of 1.36 Å, lengthen by between 0.02 and 0.72 Å. The angle between those two bonds opens from 96° to 105°. A bond forms between one H and one O, which close from 1.68 to 1.25 Å. A bond breaks between one H and one S, which part from 1.37 to 2.09 Å.", "Formation energy, not settled: 0.90 eV with the Fermi level in mid-gap (−1.01 eV at the valence-band top and 0.82 eV at the conduction-band bottom), with chemical potentials, counted from the elements at 0 K, of −0.45 eV for S and −2.56 eV for O, in equilibrium with elemental C, solid H₂O from the Materials Project, solid NH₃·H₂O, solid CH₄ from the Materials Project and solid (NH₄)₂S from OQMD. By these energies the crystal can't form from H₂, N₂ and O₂ at 1000 K and 1 bar (−0.71 eV for H, −1.03 eV for N and −1.10 eV for O), so, of the growths that its competing phases allow, the one that needs the least of those gases is taken, whether or not it is the best. Where the energy is below zero, the defect would form until it had moved the Fermi level. These energies put the crystal 138 meV per atom above its competing phases of other formulas, so it is taken as level with them, which narrows the chemical potentials' range or fixes them.", "At a charge of +1 the defect can capture an electron from the conduction-band bottom, which frees 4.08 eV. Its luminescence isn't settled, since its levels aren't, so these numbers are only for information. The atoms then move, by 2.5 amu^½ Å in mass-weighted distance, and give 0.82 eV to phonons, so the emission peaks at 3.25 eV. Of that relaxation, 0.28 eV is the correction for the cell's size, mostly for the ions' polarisation beyond it. The motion and its forces are only those within the cell. By the forces that set off that motion, the phonons' mean energy is 119 meV, and so the Huang–Rhys factor is 6.9. That makes the band 0.74 eV wide at half its height in the cold, and 0.74 eV at 300 K. The two states' parabolas cross 3.2 eV up, which is the classical barrier to capture without light. Any error in HSE06's gap passes into these energies.", "At a charge of +2, +1 and −2 at least one starting structure didn't settle, or rearranged the whole cell, and is left out. (0/−1) lies inside r²SCAN+rVV10's own conduction band, and is in the gap only if it really stays put while that edge moves to HSE06's.", "These further numbers aren't settled. A state at a charge of +2 isn't counted, since the whole cell rearranged. If it is counted, then by r²SCAN+rVV10's own states, at +2, +1, 0, −1 and −2, without the trapped one, (+2/+1) lies 1.16 eV above the valence-band top.", "The remaining notes are on the crystal's structure and ground state.", "Its volume ends 6% smaller than in the measured structure from which it began. The calculation leaves out thermal and zero-point expansion."], "on_the_method": {"known_error": "This sort of defect wasn't checked systematically, but donors' levels deeper than 0.1 eV were 0.4 eV from measured ones on average, and anion vacancies' 0.6 eV; formation energies were 0.5 eV off for Schottky and Frenkel pairs, nearly all in halides, and a like calculation of neutral oxygen vacancies was 0.8 eV off."}}, "run_times": {"this_property": ["Our DFT code, r²SCAN single point, 2 runs (54 atoms): 8 s (36 k-points) and 15 s (96 k-points) on 16 vCPUs (AMD EPYC).", "Our DFT code, r²SCAN single point with band energies, 3 runs (54 atoms): from 6 s (48 k-points, bands at 4 k-points) to 36 s (36 k-points, bands at 45 k-points) on 16 vCPUs, summing to 63 s.", "Our DFT code, HSE06 single point with band energies (54 atoms, 12 k-points, bands at 2 k-points): 1.9 min on 16 vCPUs (AMD EPYC).", "Our DFT code, r²SCAN DFPT Γ-point phonons, permittivity and Born charges with their ground state (54 atoms, 36 k-points, further k-points of its own for the field's response): 83 s on 16 vCPUs (AMD EPYC).", "pydefect, finite-size charge corrections, 33 runs: 2 to 8 s each on 4 vCPUs, summing to 2.0 min.", "Its runs, timed or not, include those on the perfect crystal, and any on an element, but not those behind its hull of competing phases."]}}